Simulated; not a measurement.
{"formula": "Tl2CrO4", "space_group": "Pnma", "property": "orbital make-up of the electronic states", "method": {"name": "r²SCAN, with Löwdin's projections of the states", "program": "our DFT code", "known_error": "In our tests on 61 crystals, our DFT code and VASP agreed within 0.05 eV on a centre and 1 point on a share nine times in ten, but another choice of orbitals often changes a share by 10 to 60% of itself, and typically moves a centre by 0.1 eV, or by 0.3 for an early metal's d and 0.7 for a metal's p."}, "notes": ["Our DFT code projects the states on free atoms' orbitals, made orthogonal by Löwdin's method, and our own script averages over energy, so counts and shares are approximate.", "A shell's centre is the mean energy of the middle 80% of its filled states, over all its element's atoms, and its marks are the means around their 10% and 90% points. Its count includes its share of the bonds, so a formally empty shell has one too.", "What a shell has below the lowest energy that is counted, as in the 2s bands of N, O and F, is left out, so its count can be short.", "Energies are from the valence-band top, and states are counted down to −12 eV, or −17 for Tl 6s. A shell may have gaps between its marks, so its centre is a mean and needn't be a level. Weight in a distant band can pull a mark far out, and the centre too.", "The shares of the highest filled and the lowest empty state are means over any states that are degenerate with them. Those within 0.3 eV can differ, since a flatter band nearby can outweigh that state.", "The rest of the states lies in shells that aren't named, such as most elements' outer s, or in no orbital, as between the atoms. Most metals' empty p shells aren't projected on, so their neighbours' counts and shares take in part of that weight.", "These states are calculated without spin–orbit coupling, which would split Tl 6p.", "The remaining notes are on the crystal's structure and ground state.", "In a chromate or an alkali metal's vanadate, the gap in r²SCAN can be too wide, as four were by 15 to 23% in our tests."], "structure": {"cell": {"a": 7.933, "b": 5.864, "c": 10.812}, "sites": [["Tl", "4c", 0.0071, 0.25, 0.211], ["Tl", "4c", 0.3226, 0.25, 0.9244], ["Cr", "4c", 0.2846, 0.25, 0.5757], ["O", "4c", 0.2289, 0.25, 0.4283], ["O", "4c", 0.491, 0.25, 0.5861], ["O", "8d", 0.2086, 0.018, 0.6407]], "relaxed_in": "r²SCAN", "starting_structure": "a measured one from the Crystallography Open Database"}, "values": {"filled_shells": {"Tl 6s": {"electrons_per_atom": 1.8, "centre_eV": -2.56, "lower_mark_eV": -5.1, "upper_mark_eV": -0.4}, "Tl 6p": {"electrons_per_atom": 0.5, "centre_eV": -3.2, "lower_mark_eV": -5.1, "upper_mark_eV": -1.1}, "Cr 3d": {"electrons_per_atom": 3.9, "centre_eV": -3.94, "lower_mark_eV": -5.0, "upper_mark_eV": -2.3}, "O 2p": {"electrons_per_atom": 4.7, "centre_eV": -2.4, "lower_mark_eV": -4.5, "upper_mark_eV": -0.8}}, "shares_within_0.3_eV_of_the_valence_band_top_percent": {"O 2p": 56, "Tl 6s": 37, "Cr 3d": 4, "Tl 6p": 1, "the rest": 2}, "shares_within_0.3_eV_of_the_conduction_band_bottom_percent": {"Cr 3d": 53, "O 2p": 31, "Tl 6p": 13, "the rest": 3}, "shares_of_the_highest_filled_state_percent": {"O 2p": 58, "Tl 6s": 37, "Cr 3d": 3, "Tl 6p": 1, "the rest": 1}, "shares_of_the_lowest_empty_state_percent": {"Cr 3d": 54, "O 2p": 25, "Tl 6p": 19, "the rest": 2}}, "ground_state": {"method": "r²SCAN", "program": "our DFT code", "energy_above_hull_meV_per_atom": 0, "magnetic_order": "none"}, "run_times": {"this_property": ["Our DFT code, r²SCAN single point with density of states (28 atoms, 60 k-points, 350-point k-mesh for the density of states): 53 s on 16 vCPUs (AMD EPYC)."]}}